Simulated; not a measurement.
{"formula": "Ca3Cu2Ge4", "space_group": "C2/m", "property": "relaxed structure and formation energy", "method": {"name": "r²SCAN", "program": "dft", "known_error": "On alloys and other crystals with few anions or none in our tests, it missed measured formation enthalpies by 0.05 eV per atom and volumes by 1.5% on average. Its competing phases and elements may have used any of our builds. Put on one zero, their energies agreed within 0.13 meV per atom in nine of ten, but about one magnetic run in fifty ended in another state."}, "notes": ["A learned potential took the relaxation's first steps, and DFT finished it. No distortion of lower symmetry was looked for, except any that an order of spins or orbitals brings, so the crystal may be unstable against one.", "The hull is built from a list of measured and predicted phases of these elements, in the same method. Most of those were relaxed by a learned potential and then loosely by DFT, which in a few left the potential's cell as it was.", "In our tests the cohesive energies of 22 transition metals missed by 0.4 eV per atom on average, and a compound carries its elements' errors in proportion.", "The states at the Fermi level are averaged over about 0.1 eV.", "A label such as Ca1 counts that element's sites, in the structure's order.", "The formation energy is relative to fcc Ca, fcc Cu and diamond Ge."], "values": {"formation_energy_eV_per_atom": -0.532, "energy_above_hull_meV_per_atom": 37, "cohesive_energy_eV_per_atom": 3.82, "band_gap_eV": 0.0, "states_at_fermi_level_per_eV_per_atom": 0.36, "unenhanced_sommerfeld_coefficient_mJ_per_K2_per_mol_of_atoms": 0.85, "density_g_per_cm3": 4.91, "volume_Å3_per_atom": 20.19, "magnetic_order": "none", "dimensions_of_bonding": 3, "is_polar": false, "nearest_neighbours_Å": {"Cu–Ge": 2.43, "Ca–Cu": 3.02, "Ca–Ge": 3.03}, "neighbours": {"Ca1": "8 Ge (4 at 3.04, 2 at 3.24 and 2 at 3.39 Å), 4 Cu at 3.77 Å and 4 Ca at 3.78 Å", "Ca2": "4 Cu (1 at 3.02, 2 at 3.05 and 1 at 3.18 Å), 8 Ge at 3.03 to 3.33 Å and 3 Ca (1 at 3.65 and 2 at 3.78 Å)", "Cu": "4 Ge (2 at 2.43, 1 at 2.46 and 1 at 2.66 Å) and 4 Ca (1 at 3.02, 2 at 3.05 and 1 at 3.18 Å)", "Ge1": "3 Cu (2 at 2.43 and 1 at 2.66 Å), 1 Ge at 2.64 Å and 6 Ca at 3.07 to 3.39 Å", "Ge2": "1 Cu at 2.46 Å, 2 Ge at 2.63 Å and 6 Ca at 3.03 to 3.24 Å"}, "shortest_distances_of_other_pairs_Å": {"Cu–Cu": 3.3}, "lowest_mixture_of_other_formulas": [{"formula": "Ca3CuGe3", "space_group": "C2/m", "share_of_atoms": 0.389, "formation_energy_eV_per_atom": -0.66, "structure_is_from": "Alexandria"}, {"formula": "Ca2CuGe3", "space_group": "Fmmm", "share_of_atoms": 0.333, "formation_energy_eV_per_atom": -0.593, "structure_is_from": "Alexandria"}, {"formula": "CaCu2Ge2", "space_group": "I4/mmm", "share_of_atoms": 0.278, "formation_energy_eV_per_atom": -0.414, "structure_is_from": "the Materials Project"}], "energy_above_that_mixture_meV_per_atom": 37}, "structure": {"cell": {"a": 10.606, "b": 4.25, "c": 8.293, "beta": 103.55}, "sites": [["Ca", "2a", 0, 0, 0], ["Ca", "4i", 0.3756, 0, 0.3064], ["Cu", "4i", 0.3184, 0, 0.6463], ["Ge", "4i", 0.0943, 0, 0.4201], ["Ge", "4i", 0.2887, 0, 0.9318]], "relaxed_in": "r²SCAN", "before_relaxation": {"source": "a calculated one from the Alexandria database", "space_group": "C2/m", "cell": {"a": 10.696, "b": 4.294, "c": 8.341, "beta": 103.48}, "sites": [["Ca", "2a", 0, 0, 0], ["Ca", "4i", 0.3776, 0, 0.3043], ["Cu", "4i", 0.3142, 0, 0.6406], ["Ge", "4i", 0.0929, 0, 0.4178], ["Ge", "4i", 0.2893, 0, 0.9311]]}}, "notes_on_the_results": {"notes": ["Another structure of this formula, one from Alexandria in space group C2/m too but with its atoms arranged differently, lies 33 meV per atom below the crystal. That structure has a formation energy of −0.565 eV per atom and 21.3 Å³ per atom, and is listed with 9 atoms in its primitive cell. On its own mesh of k-points, that structure's gap is zero in r²SCAN.", "No moments survive from a start with parallel spins."]}, "run_times": {"relaxation_and_ground_state": ["The learned potential PET-MAD, first guess at the structure, which DFT may not use (9 atoms): 14 s on 4 vCPUs (AMD EPYC).", "r²SCAN single point, 2 runs (9 atoms): 5 s (192 k-points, light settings) and 14 s (60 k-points, spin-polarised) on 4 vCPUs (AMD EPYC).", "r²SCAN single point, 2 runs (9 atoms): 8 s (192 k-points, spin-polarised, light settings) and 14 s (480 k-points) on 16 vCPUs (AMD EPYC).", "r²SCAN relaxation, 2 runs (9 atoms, 5 steps): 13 s (240 k-points) and 18 s (480 k-points) on 16 vCPUs (AMD EPYC).", "r²SCAN single point with band energies (9 atoms, 240 k-points, bands at 369 k-points): 23 s on 16 vCPUs (AMD EPYC).", "Together these used 22 vCPU-minutes."]}}